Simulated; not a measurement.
{"material": "amorphous Mo₆₃Si₃₇", "nominal_atomic_percent": {"Mo": 63.0, "Si": 37.0}, "how_its_cells_were_made": "The learned potential PET-MAD-S 1.6 cooled 6 melts of about 100 atoms (starting temperature 2300 to 2600 K) at 26 to 29 K/ps, with its pressure corrected to DFT's, to 45% of their starting temperature, and then to 300 K in a few ps. VASP, in r²SCAN at one k-point, without spin, then relaxed each glass's atoms and volume at 0 K. So fast a quench leaves more disorder than a real glass has, and the composition may really crystallise or unmix.", "cell": "Number 3 of 6. One cell's values scatter about the glass's.", "atoms_in_the_cell": {"Mo": 63, "Si": 37}, "structure": {"method": "A learned potential's quench, relaxed in r²SCAN by VASP.", "cubic_cell_side_angstrom": 11.383, "positions_angstrom": {"Mo": [[10.35, 4.35, 3.53], [4.42, 6.42, 6.87], [6.72, 1.51, 6.66], [8.49, 9.62, 10.71], [0.12, 3.71, 9.0], [6.33, 6.53, 2.4], [9.2, 0.57, 5.79], [1.41, 5.61, 3.35], [8.22, 7.46, 8.98], [3.38, 2.27, 5.23], [2.9, 11.38, 6.88], [2.84, 6.07, 9.26], [5.01, 0.14, 1.25], [4.13, 4.83, 4.29], [11.38, 5.41, 6.04], [6.53, 8.32, 7.16], [4.44, 1.92, 7.92], [0.5, 11.14, 2.4], [10.68, 6.9, 8.13], [3.6, 8.76, 7.92], [6.83, 5.25, 5.32], [9.32, 9.16, 6.48], [7.08, 5.09, 10.22], [4.77, 2.58, 10.75], [10.38, 7.57, 11.19], [11.24, 4.6, 0.83], [8.6, 5.33, 1.02], [7.29, 1.03, 3.41], [7.07, 0.67, 10.24], [3.7, 7.31, 2.63], [2.48, 3.9, 11.29], [3.13, 9.78, 2.58], [10.55, 2.82, 6.37], [11.14, 0.13, 7.64], [6.06, 9.54, 3.13], [10.27, 1.6, 3.57], [0.91, 0.9, 5.13], [9.41, 0.65, 0.76], [4.89, 0.29, 4.34], [1.95, 1.3, 9.66], [7.88, 10.48, 8.13], [9.0, 2.96, 10.39], [1.86, 6.74, 0.77], [4.66, 9.28, 5.52], [1.66, 2.9, 2.55], [4.67, 6.36, 0.15], [5.64, 9.47, 9.98], [8.94, 10.35, 3.46], [0.29, 2.03, 0.54], [8.84, 4.26, 7.56], [2.81, 10.32, 11.3], [7.08, 2.24, 0.86], [7.58, 8.08, 4.65], [4.83, 4.57, 9.03], [2.43, 4.65, 6.64], [10.62, 7.5, 4.53], [2.57, 7.41, 5.04], [1.13, 8.19, 9.62], [8.49, 8.03, 2.01], [11.37, 10.58, 10.65], [7.29, 3.97, 2.99], [4.49, 2.52, 2.33], [0.73, 9.18, 6.75]], "Si": [[10.1, 9.69, 1.3], [2.27, 10.02, 4.92], [1.72, 7.0, 7.29], [10.7, 1.35, 9.75], [0.96, 9.02, 0.88], [8.8, 6.6, 6.39], [7.16, 7.44, 11.35], [5.24, 7.1, 4.58], [1.05, 3.46, 4.84], [1.15, 8.24, 3.15], [8.85, 1.6, 8.2], [8.37, 2.98, 5.09], [7.36, 10.72, 1.27], [5.78, 2.78, 4.53], [2.81, 1.39, 0.69], [6.76, 5.72, 7.74], [3.5, 8.18, 10.39], [10.99, 10.21, 4.74], [0.59, 5.79, 10.22], [10.71, 6.66, 2.16], [9.64, 5.35, 9.92], [5.01, 8.81, 0.98], [6.81, 2.86, 8.91], [2.74, 0.75, 3.23], [5.81, 4.39, 1.02], [3.44, 4.88, 1.92], [9.41, 2.98, 1.64], [2.64, 3.52, 8.9], [1.55, 2.19, 7.26], [10.2, 9.32, 8.87], [5.33, 10.77, 7.69], [7.06, 10.52, 5.47], [5.01, 3.91, 6.55], [8.64, 6.1, 3.6], [4.39, 0.27, 9.91], [1.79, 10.39, 8.82], [5.38, 7.11, 9.15]]}}, "density": {"method": "The volume that VASP's r²SCAN gave after the learned potential's quench.", "known_error": "Against 31 measured amorphous metals it was 3% high on average, and its root-mean-square error in a change was 9%.", "g_per_cm3": 7.98}, "resistivity": {"method": "Calculated by the Kubo–Greenwood formula, in r²SCAN without spin, by our plane-wave PAW DFT code, at 500 eV on a shifted 3×3×3 mesh. The formula's delta function is broadened to a half-width of 0.1 eV at 1/e of its height. The conductivity is averaged over the axes. The structure is VASP's relaxed one, with no thermal motion, so the temperature enters only by the Fermi function. Spin–orbit coupling, localisation beyond the cell, and a real sample's impurities, voids and surfaces are left out.", "known_error": "It narrowly missed our bar on 93 measured amorphous metals with under 40% of Mn, Fe and Co. It was about 10% low on average, and the root-mean-square error of the logarithm was 26% (32% among films), against 53% for one constant. By a split made afterwards, the 71 that are based on transition metals give 21% against 28%, with 83% of clearly different pairs in the right order, where our bar is 85%. All ten that measure over 300 µΩ cm came out at 0.4 to 0.7 of that. Only one of the 93 held nitrogen, and none was a boride or phosphide of an early transition metal.", "cautions": ["Some of these results are doubtful; see the notes after them."], "at_300_k_microohm_cm": 161.0, "at_other_broadenings_microohm_cm": {"0.05 eV": 170.0, "0.2 eV": 153.0, "0.4 eV": 145.0}, "notes_on_the_results": {"cautions": ["In this cell, the program found no broadening at which the conductivity is level at 300 K.", "Among the checked alloys that were calculated at 100 to 200 µΩ cm, one constant did as well as this method (22%), so a small difference from another such alloy may not be real."]}}, "density_of_states": {"method": "Our sums over the same levels, in r²SCAN without spin, by our plane-wave PAW DFT code, each broadened by exp(−x²/s²) with s = 0.15 eV, and counting both spins.", "known_error": "It wasn't checked against measurements. A measured Sommerfeld coefficient is larger than the bare one, by the electrons' coupling to vibrations and spins.", "at_the_fermi_level_per_ev_and_atom": 0.61}, "run_times": ["r²SCAN ground state and Kubo–Greenwood sums in our DFT code (100 atoms): 173 s on 16 vCPUs (AMD EPYC)."]}